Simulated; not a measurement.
{"formula": "C16H14K2N6O5", "space_group": "C2", "property": "Seebeck coefficient against doping and temperature", "of": {"carriers": "holes"}, "method": {"name": "Boltzmann equation at a constant relaxation time, on r²SCAN's bands with spin–orbit coupling and without rVV10", "program": "The DFT code and BoltzTraP2 26.3.1", "known_error": "In our only tests with gaps over 1 eV in r²SCAN, on three oxides and TiCoSb, whose gaps reach 2.2 eV, it fell short of all 14 measured coefficients, typically by a third. Our checks add no k-points between the lines that a note describes, so a value can occasionally be off by several times what they show, above all where many bands cross near an edge, as in a supercell."}, "notes": ["Each mass is that of one parabolic band with as many holes and the same conductivity or Seebeck coefficient.", "While one sign of carrier conducts, the coefficient depends on how the relaxation time changes with energy, and not on its length. The second set of values has scattering in proportion to the density of states, which in doped crystals missed measurements by more, nearly always falling short, and sometimes had the wrong sign.", "The highest power factor is sought among the dopings of 10¹⁷ to 10²¹ per cm³ that give the coefficient the carriers' own sign, and leave the Fermi level within 0.5 eV of the gap.", "Doping only moves the Fermi level in the static crystal's bands, which is crude at 10²¹ per cm³. Phonon drag and polarons are left out, and whether the crystal can be so doped or so heated isn't calculated.", "The remaining notes are on the crystal's structure and ground state.", "The gap in r²SCAN+rVV10 is typically 20 to 30% too narrow, by our tests."], "caution": "Some of these results are doubtful; see the notes after them.", "structure": {"cell": {"a": 11.877, "b": 4.532, "c": 17.212, "beta": 106.69}, "sites": [["K", "4c", 0.1185, -0.0122, 0.9302], ["C", "4c", 0.0072, 0.7116, 0.3872], ["C", "4c", 0.0297, 0.8861, 0.3263], ["C", "4c", 0.0978, 0.5344, 0.4312], ["C", "4c", 0.1403, 0.8798, 0.312], ["C", "4c", 0.1925, 0.9543, 0.1283], ["C", "4c", 0.212, 0.1414, 0.2056], ["C", "4c", 0.2085, 0.5306, 0.4161], ["C", "4c", 0.2326, 0.7027, 0.3564], ["O", "2a", 0, 0.3696, 0], ["O", "4c", 0.1082, 0.7758, 0.1118], ["O", "4c", 0.2365, 0.5003, 0.9119], ["N", "4c", 0.021, 0.1909, 0.228], ["N", "4c", 0.0404, 0.0805, 0.7274], ["N", "4c", 0.1301, 0.0757, 0.2508], ["H", "4c", 0.0485, 0.5034, 0.0409], ["H", "4c", 0.0779, 0.7132, 0.6014], ["H", "4c", 0.0848, 0.3916, 0.4784], ["H", "4c", 0.2024, 0.374, 0.1886], ["H", "4c", 0.1835, 0.1964, 0.6567], ["H", "4c", 0.1987, 0.6042, 0.7557], ["H", "4c", 0.2239, 0.8877, 0.547]], "relaxed_in": "r²SCAN+rVV10", "starting_structure": "a measured one from the Crystallography Open Database"}, "values": {"net_doping_per_cm3": [1e+18, 1e+19, 1e+20, 1e+21], "seebeck_coefficient_microvolt_per_K": {"300 K": [733, 535, 336, 139], "600 K": [772, 574, 375, 172], "900 K": [787, 589, 390, 186]}, "seebeck_coefficient_with_scattering_by_density_of_states_microvolt_per_K": {"300 K": [731, 532, 333, 124], "600 K": [764, 566, 367, 163], "900 K": [784, 586, 387, 184]}, "seebeck_coefficient_by_axis_microvolt_per_K": {"best conducting": {"300 K": [736, 538, 339, 140], "600 K": [773, 574, 375, 172], "900 K": [787, 588, 390, 185]}, "second": {"300 K": [null, null, null, null], "600 K": [null, null, null, null], "900 K": [null, null, null, null]}, "third": {"300 K": [null, null, null, 95], "600 K": [744, 546, 347, 146], "900 K": [774, 575, 377, 179]}}, "conductivity_over_relaxation_time_1e18_per_ohm_m_s": {"300 K": [0.0022, 0.022, 0.22, 2.1], "600 K": [0.0018, 0.018, 0.18, 1.6], "900 K": [0.0014, 0.014, 0.14, 1.3]}, "conductivity_over_relaxation_time_by_axis_1e18_per_ohm_m_s": {"best conducting": {"300 K": [0.006, 0.06, 0.6, 5.7], "600 K": [0.0049, 0.049, 0.48, 4.5], "900 K": [0.0039, 0.039, 0.38, 3.5]}, "second": {"300 K": [null, null, null, null], "600 K": [null, null, null, null], "900 K": [null, null, null, null]}, "third": {"300 K": [null, null, null, 0.12], "600 K": [0.0001, 0.001, 0.01, 0.082], "900 K": [7.4e-05, 0.00074, 0.0073, 0.063]}}, "fermi_level_below_the_valence_band_top_eV": {"300 K": [-0.18, -0.12, -0.05, 0.02], "600 K": [-0.39, -0.27, -0.15, -0.01], "900 K": [-0.61, -0.43, -0.25, -0.06]}, "conductivity_mass_in_electron_masses": {"300 K": [13, 13, 13, 14], "600 K": [16, 16, 16, 17], "900 K": [20, 20, 20, 22]}, "seebeck_mass_in_electron_masses": {"300 K": [6.4, 6.4, 6.3, 5.5], "600 K": [4.3, 4.3, 4.3, 3.7], "900 K": [3.2, 3.2, 3.2, 2.8]}, "highest_power_factor_over_relaxation_time_1e10_W_per_m_K2_s": {"300 K": 4.2, "600 K": 4.9, "900 K": 4.5}, "doping_at_that_power_factor_per_cm3": {"300 K": 6e+20, "600 K": 8e+20, "900 K": 9e+20}, "seebeck_coefficient_at_that_power_factor_microvolt_per_K": {"300 K": 180, "600 K": 193, "900 K": 200}, "gap_of_these_bands_eV": 3.29}, "ground_state": {"method": "r²SCAN+rVV10", "program": "dft", "energy_above_hull_meV_per_atom": 212, "magnetic_order": "none"}, "notes_on_the_results": {"notes": ["The holes are so heavy that they may hop rather than move in bands, which the calculation assumes.", "The bands have a gap of 3.29 eV, against a gap of 3.29 eV without spin–orbit coupling.", "The sums count the calculated bands' states within 1.2 eV of the band edges, with BoltzTraP2's limit on the Fermi function's argument (fd._FD_XMAX) set to 60. For the second set, our script finds the mean squared velocity at each energy in bins of 0.005 meV, on up to eight randomly shifted k-meshes.", "BoltzTraP2 interpolated the bands from 271 k-points that symmetry leaves distinct, and misses further points near the edges by about 1 meV. The crystal's lattice planes lie up to 16.5 Å apart, so each k-point near a band edge was put on a line of 16 across the zone, at right angles to those planes. As a check, the sums were repeated with lines of half as many, and with a Fourier series that is smoother from one line to the next, each time with other random shifts. That changes the given tables of Seebeck coefficients and conductivities by 4% or less, with a coefficient's size taken as at least 86 μV/K and at most 500. Any that it changes by over 5%, or doesn't give, is null, as is an axis's coefficient wherever its conductivity is. So is any mass or power factor that rests on one, or itself changes by over 10%, or whose best doping isn't settled.", "The values without an axis are for grains of all orientations side by side. In so low a symmetry the axes are the conductivity's principal ones, which are found anew at each doping and temperature. It can conduct under 5% as well along the third as it does at best, so the coefficient there is of little use.", "The remaining notes are on the crystal's structure and ground state.", "Its volume ends 7% smaller than in the measured structure from which it began. The calculation leaves out thermal and zero-point expansion."]}, "run_times": {"this_property": ["r²SCAN single point (43 atoms, 25 k-points): 20 s on 4 vCPUs (AMD EPYC).", "r²SCAN single point (43 atoms, 120 k-points): 19 s on 16 vCPUs (AMD EPYC).", "r²SCAN single point with band energies, 2 runs (43 atoms, 25 k-points): 17 s (bands at 47 k-points) and 19 s (bands at 41 k-points) on 16 vCPUs (AMD EPYC).", "r²SCAN+SOC single point with band energies, 2 runs (43 atoms, 25 k-points): 34 s (bands at 40 k-points) and 1.8 min (bands at 39 k-points) on 16 vCPUs (Intel Xeon).", "r²SCAN+SOC single point with band energies (43 atoms, 25 k-points, bands at 238 k-points): 8.1 min on 16 vCPUs (Intel Xeon).", "BoltzTraP2, band interpolation and Boltzmann transport, 3 runs (43 atoms, 28 bands): from 21 s (139 irreducible k-points) to 52 s (271 irreducible k-points) on 4 vCPUs (AMD EPYC), summing to 2.0 min.", "Together these used 3.2 vCPU-hours."]}}